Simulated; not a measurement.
{"formula": "La2Cu(SeO3)4", "space_group": "P2_1/c", "property": "Bader charges", "method": {"name": "r²SCAN+U (U = 3 eV on Cu), with Bader's analysis of the density", "program": "our DFT code", "known_error": "In our tests on over 100 crystals, our DFT code's and VASP's mean charges of an element differed by 0.01 e in the median, and by about 0.3 e at most, in perchlorates, where our DFT code's match a calculation with all the electrons."}, "notes": ["Sites are numbered by element in the order of the structure's list, and are given only where an element's atoms differ by 0.05 e or more.", "A Bader charge is not an oxidation state: in a salt it's usually smaller, and in an alloy it also counts how the atoms share the space.", "Our own script averages the atoms' charges, and gives any maximum of the density on a bond between two like atoms of a non-metal or metalloid to those atoms.", "The remaining notes are on the crystal's structure and ground state.", "In our tests on ten oxides and oxychlorides of divalent Cu, the gap in r²SCAN with a U missed measured ones by 0.4 eV on average, and was from 1.0 too narrow to 0.4 too wide.", "r²SCAN+U can choose the wrong magnetic order, or give one to a crystal that really has none."], "values": {"mean_charges_e": {"La": 2.31, "Cu": 1.22, "Se": 2.07, "O": -1.18}, "charges_of_unlike_sites_e": {"O1": -1.12, "O2": -1.15, "O3": -1.19, "O4": -1.19, "O5": -1.21, "O6": -1.21}, "mean_basin_volumes_Å3": {"La": 17.6, "Cu": 13.7, "Se": 17.8, "O": 14.5}}, "structure": {"cell": {"a": 10.631, "b": 7.149, "c": 8.437, "beta": 110.7}, "sites": [["La", "4e", 0.4158, 0.1682, 0.2631], ["Cu", "2a", 0, 0, 0], ["Se", "4e", 0.1279, 0.1713, 0.371], ["Se", "4e", 0.311, 0.6803, 0.3678], ["O", "4e", 0.0562, 0.1129, 0.8298], ["O", "4e", 0.1439, 0.1283, 0.1771], ["O", "4e", 0.2937, 0.2171, 0.4698], ["O", "4e", 0.3465, 0.6156, 0.5707], ["O", "4e", 0.3811, 0.5134, 0.2803], ["O", "4e", 0.4382, 0.6555, 0.9068]], "relaxed_in": "r²SCAN+U (U = 3 eV on Cu)", "starting_structure": "a calculated one from the Materials Project"}, "ground_state": {"method": "r²SCAN+U", "program": "our DFT code", "energy_above_hull_meV_per_atom": 0, "magnetic_order": "antiferromagnetic"}, "run_times": {"this_property": ["Our DFT code, r²SCAN+U single point with Bader charges (38 atoms, 72 k-points, spin-polarised): 1.9 min on 16 vCPUs (AMD EPYC)."]}}